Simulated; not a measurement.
{"formula": "Cr2MnRu", "space_group": "P4mm", "property": "magnetic ground state among collinear orders", "method": {"name": "r²SCAN", "program": "our DFT code", "known_error": "On metals of V to Ni other than oxides and halides in our tests, it told rightly whether a magnet has a net moment or is an antiferromagnet in 82 of 96, made strong magnets' net moments 14% too large on average, and gave moments to 13 of 22 that have no magnetic order. Its competing phases and elements may have used any of our builds. Put on one zero, their energies agreed within 0.13 meV per atom in nine of ten, but about one magnetic run in fifty ended in another state."}, "notes": ["The moments are spins alone, and a site's is that within a sphere whose radius is about 0.4 of its atom's shortest bond.", "A label such as Cr1 counts that element's sites, in the structure's order.", "The polarisation is averaged over about 0.1 eV.", "Moments that are too large can reverse the polarisation's sign, as they do in iron.", "r²SCAN puts the magnetic metals Cr, Fe and Co too low in energy beside many of their compounds, so one that has been made can seem unstable, most of all where that element is among its competing phases.", "In our tests r²SCAN made most magnetic metals' net moments too large, a few by over half. A weak moment can be several times too large, and even a large one may not be real.", "r²SCAN's large moments on Cr made several metals' volumes over 5% too large in our tests."], "caution": "Some of these results are doubtful; see the notes after them.", "values": {"magnetic_order": "ferrimagnetic", "kind_of_order_is_decided_in_this_method": true, "net_moment_μB_per_formula_unit": 3.07, "magnetisation_T": 0.67, "site_moments_μB": {"Cr1": 2.36, "Cr2": -2.73, "Mn": 3.63, "Ru": -0.11}, "spin_polarisation_at_fermi_level_percent": 70, "list_of_orders": [{"order": "the ground state's order (spins opposed in all of the Cr2–Mn pairs at 2.59 Å, all of the Cr1–Cr2 pairs at 2.59 Å, none of the Cr1–Mn pairs at 2.99 Å and none at 3.02 Å)", "energy_meV_per_magnetic_atom": 0}, {"order": "spins opposed in all of the Cr2–Mn pairs at 2.59 Å, all of the Cr1–Cr2 pairs at 2.59 Å, none of the Cr1–Mn pairs at 2.99 Å and all at 3.02 Å", "energy_meV_per_magnetic_atom": 98}, {"order": "spins opposed in half of the Cr2–Mn pairs at 2.59 Å, half of the Cr1–Cr2 pairs at 2.59 Å, all of the Cr1–Mn pairs at 2.99 Å and none at 3.02 Å", "energy_meV_per_magnetic_atom": 263}]}, "structure": {"cell": {"a": 2.992, "c": 6.006}, "sites": [["Cr", "1a", 0, 0, 0], ["Cr", "1b", 0.5, 0.5, 0.249], ["Mn", "1a", 0, 0, 0.497], ["Ru", "1b", 0.5, 0.5, 0.7573]], "relaxed_in": "r²SCAN", "starting_structure": "a calculated one from the Alexandria database"}, "ground_state": {"method": "r²SCAN", "program": "our DFT code", "energy_above_hull_meV_per_atom": 83}, "repeats": [{"of": "relaxation and ground state", "report": ["VASP relaxed Cr₂MnRu again in r²SCAN, from our DFT code's structure but with its own starting spins, with VASP's own PAW files and energies of the elements. Our DFT code's values are in brackets.", "It has space group P4mm, with a = 2.993 Å (2.992 Å), c = 6.012 Å (6.006 Å), and no atom shifted by more than 0.002 Å within the cell.", "Formation energy: 0.007 eV per atom (0.006).", "Volume: 13.46 Å³ per atom (13.44).", "Gap: 0.00 eV (0.00).", "Net moment: 3.07 μB per formula unit (3.07).", "Largest site moment: 3.64 μB (3.63).", "Magnetism: ferrimagnetic, with a net moment of 3.07 μB per formula unit (μ₀M = 0.664 T). Spins are opposed in all of the Cr2–Mn pairs at 2.59 Å and in all of the Cr1–Cr2 pairs at 2.59 Å. The moments within atomic spheres, whose radii are about 0.4 of each atom's shortest bond and so grow with it, are Cr1 2.36, Cr2 −2.74, Mn 3.64, Ru −0.11 μB.", "This is the lowest state found from 15 collinear starts. On the structure relaxed from parallel spins, rougher runs with fewer k-points give the states these energies in meV per Cr or Mn atom, by the share of pairs that are opposed: this order (all of Cr2–Mn at 2.59 Å, all of Cr1–Cr2 at 2.59 Å, none of Cr1–Mn at 2.99 Å and none at 3.02 Å), 0; all of Cr2–Mn at 2.59 Å, all of Cr1–Cr2 at 2.59 Å, none of Cr1–Mn at 2.99 Å and all at 3.02 Å, +98; half of Cr2–Mn at 2.59 Å, half of Cr1–Cr2 at 2.59 Å, all of Cr1–Mn at 2.99 Å and none at 3.02 Å, +263. Some spins of a parallel start turned over by themselves, so there is no relaxed parallel state to compare with. The list leaves out further states, from +294 up."], "run_times": {"this_calculation": ["VASP, r²SCAN single point, 12 runs (spin-polarised, light settings): from 81 s (4 atoms, 576 k-points) to 78 min (8 atoms, 288 k-points) on 4 vCPUs, summing to 4.1 h.", "VASP, r²SCAN single point, 5 runs (8 atoms, spin-polarised): from 6.2 min (288 k-points, light settings) to 18 min (420 k-points) on 16 vCPUs, summing to 45 min.", "The learned potential PET-OMat, finite-difference Hessian to precondition DFT's relaxation, 3 runs: from 9 s (8 atoms) to 16 s (4 atoms) on 4 vCPUs, summing to 40 s.", "VASP, r²SCAN relaxation, 3 runs (spin-polarised): from 13 min (4 atoms, 1,944 k-points, 3 steps) to 27 min (8 atoms, 192 k-points, 6 steps) on 16 vCPUs, summing to 54 min.", "VASP, r²SCAN single point with band energies (4 atoms, 1,944 k-points, bands at 205 k-points, spin-polarised): 5.0 min on 16 vCPUs (AMD EPYC).", "Together these used 44 vCPU-hours."]}}], "notes_on_the_results": {"notes": ["By their coarse meshes of k-points, the list's energies can be several meV off.", "Spins are opposed in all of the Cr2–Mn pairs at 2.59 Å and in all of the Cr1–Cr2 pairs at 2.59 Å.", "This is the lowest state found from 15 collinear starts. The list's distances and energies, per Cr or Mn atom, are from rougher runs with fewer k-points, on the structure relaxed from parallel spins. Some spins of a parallel start turned over by themselves, so there is no relaxed parallel state to compare with. The list leaves out further states, from +293 up."]}}